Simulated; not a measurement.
{"formula": "RbFe2F6", "space_group": "Pnma", "property": "magnetic ground state among collinear orders", "method": {"name": "r²SCAN+U (U = 2.5 eV on Fe)", "program": "dft", "known_error": "On oxides and halides with a U in our tests, it told rightly whether a magnet has a net moment or is an antiferromagnet in 158 of 184, missed measured ordered moments by 0.3 μB on average, and gave an order to 10 of 11 that really have none. Its competing phases and elements may have used any of our builds. Put on one zero, their energies agreed within 0.13 meV per atom in nine of ten, but about one magnetic run in fifty ended in another state."}, "notes": ["The moments are spins alone, and a site's is that within a sphere whose radius is about 0.4 of its atom's shortest bond.", "A label such as Fe1 counts that element's sites, in the structure's order.", "In our tests on five chlorides and bromides, the gap in r²SCAN with a U was up to 1.5 eV too narrow. We have tested no fluoride, whose gap may be several eV too narrow."], "caution": "Some of these results are doubtful; see the notes after them.", "structure": {"cell": {"a": 6.973, "b": 7.469, "c": 10.166}, "sites": [["Rb", "4c", 0.0061, 0.25, 0.3786], ["Fe", "4a", 0, 0, 0], ["Fe", "4c", 0.2005, 0.25, 0.7299], ["F", "4c", 0.0682, 0.25, 0.0343], ["F", "4c", 0.4309, 0.25, 0.8404], ["F", "8d", 0.1212, 0.0094, 0.8302], ["F", "8d", 0.2429, 0.5644, 0.0776]], "relaxed_in": "r²SCAN+U (U = 2.5 eV on Fe)", "starting_structure": "a measured one from the Crystallography Open Database"}, "values": {"magnetic_order": "antiferromagnetic", "kind_of_order_is_decided_in_this_method": true, "net_moment_μB_per_formula_unit": 0.0, "site_moments_μB": {"Fe1": [4.06, -4.06], "Fe2": [3.42, -3.42], "F3": [0.11, -0.11, 0.07, -0.07], "F4": [0.11, -0.11, 0.07, -0.07]}, "list_of_orders": [{"order": "spins opposed in all of the Fe2–Fe2 pairs at 3.51 Å, all of the Fe1–Fe1 pairs at 3.74 Å, all at 6.16 Å and all of the Fe2–Fe2 pairs at 6.35 Å", "energy_meV_per_magnetic_atom": -33}, {"order": "the ground state's order (spins opposed in all of the Fe2–Fe2 pairs at 3.51 Å, all of the Fe1–Fe1 pairs at 3.74 Å, all at 6.16 Å and none of the Fe2–Fe2 pairs at 6.35 Å)", "energy_meV_per_magnetic_atom": -33}, {"order": "spins opposed in all of the Fe2–Fe2 pairs at 3.51 Å, all of the Fe1–Fe1 pairs at 3.74 Å, none at 6.16 Å and all of the Fe2–Fe2 pairs at 6.35 Å", "energy_meV_per_magnetic_atom": -33}, {"order": "parallel spins", "energy_meV_per_magnetic_atom": 0}]}, "measured": ["The measured magnetic order is antiferromagnetic, at low temperature (quoted by Liu et al., Journal of Physics Condensed Matter, 2017).", "A real order can be non-collinear, or repeat over a longer distance than any of the few arrangements that are calculated."], "ground_state": {"method": "r²SCAN+U", "program": "dft", "energy_above_hull_meV_per_atom": 0}, "notes_on_the_results": {"notes": ["By their coarse meshes of k-points, the list's energies can be several meV off.", "Spins are opposed in all of the Fe2–Fe2 pairs at 3.51 Å and in half of the Fe1–Fe2 pairs at 3.60 Å. The pairs that F bridges at over 140° are Fe–F–Fe at 3.73 Å (145°), all opposed.", "This is the lowest state found from 37 collinear starts. The list's distances and energies, per Fe, are from rougher runs with fewer k-points, on the structure relaxed from parallel spins. With the two compared states relaxed and with the full k-points, this state lies 34 meV per Fe below parallel spins. The list leaves out further states, from −33 up.", "The electrons with a U may settle in several states, and this is the lowest that a search found in this cell."]}}